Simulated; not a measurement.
{"formula": "Tl4GeSiSe6", "space_group": "P1", "property": "effective masses", "method": {"name": "r²SCAN+rVV10 without spin–orbit coupling or phonons, as the bare bands' conductivity masses, averaged over each edge's carriers at 300 K", "program": "The DFT code and BoltzTraP2 26.3.1", "known_error": "In our tests against HSE06 with spin–orbit coupling, r²SCAN's mean masses were 8% off for the electrons of 12 semiconductors and 13% off for the holes of nine, which were mostly too light."}, "notes": ["A carrier's mass is the harmonic mean over directions.", "The distance to the next band is the least at one k-point, among the states within 0.1 eV of the edge.", "Spin–orbit coupling on its heavy atoms can change the masses markedly.", "Coordinates of k are in the reciprocal axes of the conventional cell.", "The remaining notes are on the crystal's structure and ground state.", "The gap in r²SCAN+rVV10 is typically 20 to 30% too narrow, by our tests."], "values": {"electron_mass_mₑ": 0.56, "electron_masses_by_direction_mₑ": {"at 7° from [01−1]": 0.37, "at 25° from [1−1−1]": 0.63, "at 9° from [111]": 0.9}, "electron_density_of_states_mass_mₑ": 1.0, "effective_density_of_conduction_states_at_300_K_per_cm3": 2.6e+19, "conduction_bottom_at": "near k = (0.01, −0.22, 0.53)", "distance_to_the_next_conduction_band_eV": 0.69, "hole_mass_mₑ": 0.81, "hole_masses_by_direction_mₑ": {"at 16° from a": 0.48, "at 16° from [10−1]": 0.69, "at 14° from the normal to the ac plane": 5.4}, "hole_density_of_states_mass_mₑ": 1.6, "effective_density_of_valence_states_at_300_K_per_cm3": 5.1e+19, "valence_top_at": "near k = (0.57, 0.37, −0.03)", "distance_to_the_next_valence_band_eV": 0.04}, "structure": {"cell": {"a": 6.885, "b": 6.84, "c": 8.713, "alpha": 91.09, "beta": 68.76, "gamma": 66.8}, "sites": [["Tl", "1a", 0, 0, 0], ["Tl", "1a", 0.1368, 0.2649, 0.4369], ["Tl", "1a", 0.6326, 0.6215, 0.2258], ["Tl", "1a", 0.7756, 0.8828, 0.6642], ["Ge", "1a", 0.4544, 0.4885, 0.6471], ["Si", "1a", 0.3177, 0.3938, 0.0164], ["Se", "1a", 0.1142, 0.4689, 0.8451], ["Se", "1a", 0.1291, 0.6552, 0.2442], ["Se", "1a", 0.3674, 0.8394, 0.6001], ["Se", "1a", 0.3998, 0.0559, 0.0654], ["Se", "1a", 0.6528, 0.4087, 0.8332], ["Se", "1a", 0.6538, 0.2158, 0.413]], "relaxed_in": "r²SCAN+rVV10", "starting_structure": "a calculated one from the Open Quantum Materials Database"}, "ground_state": {"method": "r²SCAN+rVV10", "program": "dft", "energy_above_hull_meV_per_atom": 0, "magnetic_order": "none"}, "run_times": {"this_property": ["r²SCAN+rVV10 single point with band energies, 5 runs (12 atoms, 36 k-points): from 33 s (bands at 74 k-points) to 60 s (bands at 277 k-points) on 16 vCPUs (Intel Xeon), summing to 3.7 min.", "r²SCAN+rVV10 single point with band energies (12 atoms, 36 k-points, bands at 2 k-points): 32 s on 4 vCPUs (Intel Xeon).", "BoltzTraP2, band interpolation and Boltzmann transport (12 atoms, 4 bands, 561 irreducible k-points): 6 s on 4 vCPUs (AMD EPYC).", "Together these used 61 vCPU-minutes."]}}